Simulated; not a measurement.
{"formula": "C8H6N3NaO2", "space_group": "C2/c", "property": "one free layer's structure and bands, and the energy to peel it off the crystal", "method": {"name": "r²SCAN+rVV10, with HSE06 for the gap that is marked so", "program": "dft", "known_error": "In our tests its exfoliation energies lay within the wide scatter of measurements for three crystals and 35% under the one measurement for a fourth, the gaps of 11 monolayers were on average a fifth narrower than tunnelling spectra give on a substrate (which itself narrows them), and the ionisation energies of three dichalcogenides were within 0.15 eV of the usual values on a substrate, so that with the narrow gaps their affinities came out 0.4 to 0.6 eV too large, while wide-gap BN's ionisation energy was 1.5 eV too small. Those tests were all without HSE06."}, "notes": ["Energies are for each Å² that the layer has in the crystal.", "Here k is in the reciprocal vectors of the layer's cell.", "The layer's values leave out spin–orbit coupling.", "The shortest contact between the crystal's layers is H–H.", "The layer was relaxed with about 14 Å of vacuum between its images, keeping its symmetry, and wasn't tested for distortions or unstable vibrations. Its cell is converged to about 0.3% by its stress, with any steps made between relaxations in fixed cells.", "The space group and the ground state are the bulk crystal's, as are the sizes of the errors in the later notes, though their warnings about the method hold for the layer too.", "The remaining notes are on the crystal's structure and ground state.", "The gap in r²SCAN+rVV10 is typically 20 to 30% too narrow, by our tests."], "caution": "Some of these results are doubtful; see the notes after them.", "structure": {"free_layer": {"layer_group_in_its_standard_setting": "p-1", "cell": {"a": 4.451, "b": 6.323, "gamma": 109.37}, "columns": ["element", "x", "y", "height_Å"], "atoms": [["Na", 0.1318, 0.7821, -0.582], ["Na", 0.8682, 0.2179, 0.582], ["C", 0.099, 0.8217, -6.249], ["C", 0.9973, 0.5868, -6.079], ["C", 0.9908, 0.9574, -5.434], ["C", 0.785, 0.4803, -5.086], ["C", 0.775, 0.8528, -4.423], ["C", 0.6773, 0.619, -4.267], ["C", 0.3026, 0.3655, -2.604], ["C", 0.465, 0.3231, -1.329], ["C", 0.535, 0.6769, 1.329], ["C", 0.6974, 0.6344, 2.604], ["C", 0.3227, 0.381, 4.267], ["C", 0.225, 0.1472, 4.423], ["C", 0.215, 0.5197, 5.086], ["C", 0.0092, 0.0427, 5.434], ["C", 0.0027, 0.4132, 6.079], ["C", 0.901, 0.1783, 6.249], ["O", 0.7423, 0.4476, -1.076], ["O", 0.3027, 0.1587, -0.645], ["O", 0.6973, 0.8413, 0.645], ["O", 0.2577, 0.5524, 1.076], ["N", 0.622, 0.9372, -3.48], ["N", 0.4684, 0.5767, -3.238], ["N", 0.4407, 0.7699, -2.78], ["N", 0.5593, 0.2301, 2.78], ["N", 0.5315, 0.4233, 3.238], ["N", 0.378, 0.0629, 3.48], ["H", 0.2691, 0.8964, -7.033], ["H", 0.0917, 0.4886, -6.742], ["H", 0.0726, 0.1376, -5.564], ["H", 0.7077, 0.3006, -4.931], ["H", 0.2936, 0.2309, -3.301], ["H", 0.0605, 0.3588, -2.374], ["H", 0.9395, 0.6412, 2.374], ["H", 0.7064, 0.7691, 3.301], ["H", 0.2923, 0.6994, 4.931], ["H", 0.9274, 0.8624, 5.564], ["H", 0.9083, 0.5114, 6.742], ["H", 0.7309, 0.1036, 7.033]], "relaxed_in": "r²SCAN+rVV10"}, "bulk_crystal": {"cell": {"a": 11.94, "b": 4.624, "c": 28.603, "beta": 94.21}, "sites": [["Na", "8f", 0.1111, 0.2347, 0.0197], ["C", "8f", 0.0481, 0.0196, 0.185], ["C", "8f", 0.0941, 0.1491, 0.6506], ["C", "8f", 0.1198, 0.2062, 0.2103], ["C", "8f", 0.1552, 0.3036, 0.4559], ["C", "8f", 0.174, 0.1152, 0.4132], ["C", "8f", 0.2089, 0.127, 0.6433], ["C", "8f", 0.2178, 0.4412, 0.8311], ["C", "8f", 0.235, 0.2253, 0.2023], ["O", "8f", 0.0762, 0.2235, 0.4794], ["O", "8f", 0.2161, 0.4792, 0.964], ["N", "8f", 0.0472, 0.3512, 0.6199], ["N", "8f", 0.1262, 0.4508, 0.5953], ["N", "8f", 0.2243, 0.3204, 0.6089], ["H", "8f", 0.0401, -0.0065, 0.8085], ["H", "8f", 0.0881, 0.3444, 0.2369], ["H", "8f", 0.1028, 0.1517, 0.3877], ["H", "8f", 0.1298, 0.4271, 0.8381], ["H", "8f", 0.175, 0.1124, 0.9231], ["H", "8f", 0.2131, 0.1253, 0.7764]], "relaxed_in": "r²SCAN+rVV10", "starting_structure": "a measured one from the Crystallography Open Database"}}, "values": {"exfoliation_energy_meV_per_Å2": 12.3, "exfoliation_energy_meV_per_atom": 8, "layer_band_gap_eV": 3.26, "layer_gap_is_direct": false, "layer_least_direct_gap_eV": 3.44, "layer_valence_top_at": "k = (0.5, −0.5)", "layer_conduction_bottom_at": "k = (0, 0.5)", "layer_band_gap_hse06_eV": 4.18, "layer_ionisation_energy_eV": 5.24, "layer_electron_affinity_eV": 1.98, "layer_magnetic_order": "none", "layer_thickness_between_outermost_nuclei_Å": 14.07, "layer_strain_when_freed_percent": {"least": -4.0, "greatest": 0.2}, "layer_spacing_in_the_crystal_Å": 14.26, "shortest_contact_between_layers_Å": 2.28}, "ground_state": {"method": "r²SCAN+rVV10", "program": "dft", "energy_above_hull_meV_per_atom": 226, "magnetic_order": "none"}, "notes_on_the_results": {"notes": ["Where the edges lie is less sure than the gap, since other valleys may come close.", "In HSE06, by the DFT code, at the same positions and without spin–orbit coupling, the layer's gap is 4.18 eV, indirect by 0.24 eV. The crystal's gap in HSE06 is 4.06 eV."]}, "run_times": {"this_property": ["r²SCAN+rVV10 single point, 10 runs: from 10 s to 21 s (both of those: 80 atoms, 25 k-points) on 16 vCPUs (AMD EPYC), summing to 2.8 min.", "r²SCAN+rVV10 relaxation in a fixed cell, 9 runs (25 k-points): from 15 s (40 atoms, cell with vacuum, 6 steps) to 52 s (80 atoms, 7 steps) on 16 vCPUs (AMD EPYC), summing to 4.5 min.", "r²SCAN+rVV10 single point with band energies, 2 runs (40 atoms, 20 k-points, cell with vacuum): 22 s (bands at 80 k-points) and 22 s (bands at 60 k-points) on 16 vCPUs (AMD EPYC).", "HSE06 single point with band energies (40 atoms, 15 k-points, bands at 3 k-points, cell with vacuum): 23 s on 32 vCPUs (AMD EPYC).", "HSE06 single point (80 atoms, 12 k-points): 26 s on 32 vCPUs (AMD EPYC).", "Together these used 2.6 vCPU-hours."]}}